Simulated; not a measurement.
{"formula": "Au4InSb", "space_group": "Cm", "property": "Bader charges", "method": {"name": "r²SCAN, with Bader's analysis of the density", "program": "our DFT code", "known_error": "In our tests on over 100 crystals, our DFT code's and VASP's mean charges of an element differed by 0.01 e in the median, and by about 0.3 e at most, in perchlorates, where our DFT code's match a calculation with all the electrons."}, "notes": ["Sites are numbered by element in the order of the structure's list, and are given only where an element's atoms differ by 0.05 e or more.", "A Bader charge is not an oxidation state: in a salt it's usually smaller, and in an alloy it also counts how the atoms share the space.", "Our own script averages the atoms' charges, and gives any maximum of the density on a bond between two like atoms of a non-metal or metalloid to those atoms.", "Electrons between the atoms, as in an electride, count as an atom's unless the density has a maximum there.", "The values leave out spin–orbit coupling."], "caution": "The crystal's structure or ground state is in some doubt; see the notes after the results.", "structure": {"cell": {"a": 8.109, "b": 4.73, "c": 7.67, "beta": 115.53}, "sites": [["Au", "2a", 0, 0, 0], ["Au", "2a", 0.0676, 0, 0.386], ["Au", "2a", 0.4184, 0, 0.4225], ["Au", "2a", 0.5966, 0, 0.8471], ["In", "2a", 0.6811, 0, 0.252], ["Sb", "2a", 0.2305, 0, 0.7777]], "relaxed_in": "r²SCAN", "starting_structure": "a calculated one from the Alexandria database"}, "values": {"mean_charges_e": {"Au": -0.37, "In": 0.9, "Sb": 0.59}, "charges_of_unlike_sites_e": {"Au1": -0.3, "Au2": -0.45, "Au3": -0.3, "Au4": -0.44}, "mean_basin_volumes_Å3": {"Au": 22.7, "In": 18.4, "Sb": 23.5}}, "ground_state": {"method": "r²SCAN", "program": "our DFT code", "energy_above_hull_meV_per_atom": 47, "magnetic_order": "none"}, "notes_on_the_results": {"notes": ["The remaining notes are on the crystal's structure and ground state.", "The crystal's relaxation moved far from the starting structure.", "The crystal's relaxation began in space group P1 with 6 atoms in the primitive cell, and ended within 0.03 Å of the higher symmetry of space group Cm."]}, "run_times": {"this_property": ["Our DFT code, r²SCAN single point with Bader charges (6 atoms, 792 k-points): 35 s on 16 vCPUs (AMD EPYC)."]}}